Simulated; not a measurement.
{"material": "P2₁/m HfTe₃(001) on P6₃/mmc Nb₄AlC₃(0001)", "family": "joints between two conductors", "design": {"substrate": "Nb4AlC3", "film": "HfTe3", "fit": 1}, "method": "One abrupt interface between two stoichiometric slabs in vacuum, at 0 K, with the film strained to the substrate. Indices are on the axes of each space group's standard setting. Each crystal was relaxed beforehand in r²SCAN+rVV10 in VASP. The learned potential PET-MAD ranked its faces and endings, and with D3 chose the arrangement, and but for magnetic metals and some other magnets set the film's thinning and inner displacements and each slab's far face, which DFT holds as they are. r²SCAN+rVV10 in our DFT code (PAW, 480 eV, dipole correction) relaxed up to 6 Å on each side of the interface, and the same atoms of each slab alone, for up to three pairs of endings. The values are those of the pair with the highest work of separation less the cost of its two cuts, which is the potential's less what the bare slabs gain in DFT.", "check_against_measurements": {"summary": "The works were compared with published values for 30 pairs. The 6 pairs of solid elements, whose values rest on estimated surface energies, were 0.27 J/m² off (root mean square), but the 24 of a metal on a carbide, nitride or boride, mostly measured as liquid drops and then raised by 28% (the median by which the solid metals' calculated surface energies exceed their liquids' measured surface tensions), were 1.3 J/m² too high on average, and their differences hardly beat predicting none (1.15 against 1.26 J/m²). The work functions of 41 faces, nearly all of elements, were 0.31 eV off, and 0.11 eV too low on average. Works between other compounds, and the distance, are unchecked. About a fifth of the library was added after this comparison: most of its magnets, ordered alloys and semimetals, every crystal of over 24 atoms, and those with Pr, Nd or a noble gas.", "properties": {"work of separation": {"bar": "missed, with an error in a change of 1.18 J/m², against a bar of 0.45 and 1.44 for predicting no change", "least_change_taken_as_resolved": "1.45 J/m²"}, "contact potential": {"bar": "missed, with an error in a change of 0.41 eV, against a bar of 0.30 and 0.82 for predicting no change", "least_change_taken_as_resolved": "0.45 eV"}}}, "warnings": ["Nothing tests how far the two crystals would react in time, or whether this interface could be grown. Other faces, endings or oxygen contents can give very different values."], "caution": "Some of these results are doubtful; see the notes after them.", "substrate": {"formula": "Nb4AlC3", "space_group": "P6_3/mmc", "lattice_lengths_A": [3.135, 3.135, 24.262], "face": "(0001)", "cells_in_the_ending": 1, "outer_planes_before_relaxing": "Nb, C at 1.2 Å, Nb at 2.5 Å", "on_the_relaxed_bare_face": "each element's outermost atom lies at a depth of 0.0 Å for Nb, 1.1 Å for C and 9.8 Å for Al", "bare_work_function_eV": 4.6}, "film": {"formula": "HfTe3", "space_group": "P2_1/m", "lattice_lengths_A": [5.902, 3.93, 10.174], "face": "(001)", "cells_in_the_ending": 1, "outer_planes_before_relaxing": "Te₂, Hf at 1.7 Å, Te at 2.8 Å", "on_the_relaxed_bare_face": "each element's outermost atom lies at a depth of 0.0 Å for Te and 1.7 Å for Hf", "note": "The lattice lengths are the unstrained crystal's, and the bare levels the strained film's.", "bare_work_function_eV": 4.99}, "fit": "6 cells of HfTe₃(001) on 16 of Nb₄AlC₃(0001), with [010] along [7-5-20], in 136.2 Å² and 224 atoms; the film is strained by +2.3% and −4.3% in the plane and +1.4% along its normal", "values": {"work_of_separation_J_per_m2": 2.18, "shortest_distance_across_A": 2.71, "contact_potential_eV": 0.39}, "standard_errors": {}, "definitions": {"work_of_separation_J_per_m2": "The energy to part the interface into two relaxed slabs, with the film still strained.", "shortest_distance_across_A": "The shortest distance between an atom of the substrate and one of the film.", "contact_potential_eV": "The film's work function less the substrate's, on the bare faces that join."}, "search": ["the learned potential PET-MAD, with D3's dispersion, relaxed 32 placings of 2 pairs of endings, and has a work of separation of 2.60 J/m² for this one", "Nb₄AlC₃ ends, before relaxing and in one cell of its face, in Nb, C at 1.2 Å, Nb at 2.5 Å", "HfTe₃ ends, before relaxing and in one cell of its face, in Te₂, Hf at 1.7 Å, Te at 2.8 Å"], "other_endings": ["in the same DFT with Nb₄AlC₃ ending in Al, Nb at 2.3 Å, which ranks 0.84 J/m² behind: contact potential +0.71 eV and work of separation 1.34 J/m², with a bare work function of 4.28 eV for Nb₄AlC₃ and Te–Al nearest across (its joined cell's furthest atom, of Te, moved 0.73 Å)"], "bonding": "shortest distance across 2.71 Å (Te–Nb, the film's atom first); contacts within 1.17 times their covalent radii and 0.7 Å of both atoms' shortest: Te–Nb 23.5 per nm² at 2.71–3.49 Å", "structure": {"cell_A": [[-3.135, 10.861, 0.0], [-12.541, 0.0, 0.0], [0.0, 0.0, 43.2]], "symbols": "Al Nb C Nb C Nb C Nb Al Nb C Nb C Nb C Nb Al Nb C Nb C Nb C Nb Al Nb C Nb C Nb C Nb Al Nb C Nb C Nb C Nb Al Nb C Nb C Nb C Nb Al Nb C Nb C Nb C Nb Al Nb C Nb C Nb C Nb Al Nb C Nb C Nb C Nb Al Nb C Nb C Nb C Nb Al Nb C Nb C Nb C Nb Al Nb C Nb C Nb C Nb Al Nb C Nb C Nb C Nb Al Nb C Nb C Nb C Nb Al Nb C Nb C Nb C Nb Al Nb C Nb C Nb C Nb Te Te Hf Te Te Hf Te Te Te Te Hf Te Te Hf Te Te Te Te Hf Te Te Hf Te Te Te Te Hf Te Te Hf Te Te Te Te Hf Te Te Hf Te Te Te Te Hf Te Te Hf Te Te Te Te Hf Te Te Hf Te Te Te Te Hf Te Te Hf Te Te Te Te Hf Te Te Hf Te Te Te Te Hf Te Te Hf Te Te Te Te Hf Te Te Hf Te Te Te Te Hf Te Te Hf Te Te", "substrate_atoms": 128, "positions_from_the_learned_potential_A": [[-7.83, 0.9, 6.96], [-9.41, 0.0, 9.16], [-9.41, 1.81, 10.34], [-7.84, 0.91, 11.64], [-9.41, 0.0, 12.97], [-9.4, 1.81, 14.31], [-7.82, 0.89, 15.7], [-9.46, 0.02, 16.73], [-9.4, 3.62, 6.96], [-10.98, 2.72, 9.16], [-10.98, 4.53, 10.34], [-9.41, 3.62, 11.64], [-10.97, 2.7, 12.97], [-10.98, 4.5, 14.32], [-9.4, 3.6, 15.64], [-11.0, 2.74, 16.73], [-10.97, 6.33, 6.96], [-12.54, 5.43, 9.16], [-12.54, 7.24, 10.34], [-10.98, 6.34, 11.64], [-12.54, 5.41, 12.97], [-12.53, 7.23, 14.28], [-11.0, 6.28, 15.58], [-12.55, 5.44, 16.85], [-12.54, 9.05, 6.96], [-14.11, 8.15, 9.16], [-14.11, 9.96, 10.34], [-12.54, 9.05, 11.64], [-14.12, 8.15, 12.98], [-14.13, 10.0, 14.3], [-12.57, 9.05, 15.55], [-14.1, 8.14, 16.69], [-4.7, 0.9, 6.96], [-6.27, 0.0, 9.16], [-6.27, 1.81, 10.34], [-4.71, 0.91, 11.64], [-6.28, 0.02, 12.97], [-6.29, 1.82, 14.34], [-4.75, 0.9, 15.61], [-9.39, 10.75, 16.91], [-6.27, 3.62, 6.96], [-7.84, 2.72, 9.16], [-7.84, 4.53, 10.34], [-6.27, 3.62, 11.64], [-7.85, 2.71, 12.97], [-7.8, 4.49, 14.31], [-6.23, 3.64, 15.69], [-7.81, 2.7, 16.82], [-7.83, 6.33, 6.96], [-9.41, 5.43, 9.16], [-9.41, 7.24, 10.34], [-7.84, 6.34, 11.64], [-9.4, 5.41, 12.98], [-9.39, 7.21, 14.3], [-7.8, 6.35, 15.59], [-9.35, 5.45, 16.73], [-9.4, 9.05, 6.96], [-10.98, 8.15, 9.16], [-10.98, 9.96, 10.34], [-9.41, 9.05, 11.64], [-10.97, 8.15, 12.98], [-10.97, 10.0, 14.31], [-9.4, 9.03, 15.56], [-10.98, 8.12, 16.64], [-1.56, 0.9, 6.96], [-3.14, 0.0, 9.16], [-3.14, 1.81, 10.34], [-1.57, 0.91, 11.64], [-3.13, 0.01, 12.97], [-3.16, 1.84, 14.31], [-1.58, 0.92, 15.6], [-6.3, 10.84, 16.65], [-3.13, 3.62, 6.96], [-4.71, 2.72, 9.16], [-4.7, 4.53, 10.34], [-3.14, 3.62, 11.64], [-4.72, 2.73, 12.99], [-4.68, 4.52, 14.38], [-3.13, 3.65, 15.71], [-4.69, 2.64, 16.83], [-4.7, 6.33, 6.96], [-6.27, 5.43, 9.16], [-6.27, 7.24, 10.34], [-4.71, 6.34, 11.64], [-6.25, 5.41, 12.98], [-6.22, 7.2, 14.32], [-4.64, 6.34, 15.69], [-6.26, 5.48, 16.84], [-6.27, 9.05, 6.96], [-7.84, 8.15, 9.16], [-7.84, 9.96, 10.34], [-6.27, 9.05, 11.64], [-7.82, 8.13, 12.99], [-7.86, 9.98, 14.3], [-6.26, 9.03, 15.55], [-7.83, 8.19, 16.71], [-10.97, 0.9, 6.96], [-0.0, 0.0, 9.16], [-12.54, 1.81, 10.34], [-10.98, 0.91, 11.64], [-12.55, 0.02, 12.96], [-12.55, 1.83, 14.32], [-11.04, 0.94, 15.64], [-3.21, 10.82, 16.84], [-12.54, 3.62, 6.96], [-1.57, 2.72, 9.16], [-1.57, 4.53, 10.34], [-12.54, 3.62, 11.64], [-1.58, 2.72, 12.97], [-1.59, 4.51, 14.31], [-12.59, 3.66, 15.64], [-1.58, 2.7, 16.85], [-14.1, 6.33, 6.96], [-3.14, 5.43, 9.16], [-3.14, 7.24, 10.34], [-14.11, 6.34, 11.64], [-3.14, 5.43, 12.98], [-3.15, 7.24, 14.33], [-14.11, 6.34, 15.62], [-3.08, 5.49, 16.91], [-3.13, 9.05, 6.96], [-4.71, 8.15, 9.16], [-4.7, 9.96, 10.34], [-3.14, 9.05, 11.64], [-4.7, 8.15, 12.97], [-4.69, 9.97, 14.28], [-3.14, 9.06, 15.63], [-4.71, 8.18, 16.87], [-9.04, 6.74, 36.24], [-11.8, 5.92, 36.23], [-9.9, 4.52, 34.54], [-12.78, 3.62, 33.39], [-10.42, 6.33, 32.32], [-13.3, 5.43, 31.17], [-11.38, 4.01, 29.5], [-8.39, 5.03, 29.45], [-10.42, 6.28, 26.05], [-13.19, 5.51, 26.01], [-11.27, 4.09, 24.33], [-8.44, 4.87, 23.22], [-11.9, 5.86, 22.11], [-9.16, 6.69, 21.21], [-12.55, 3.55, 19.16], [-10.8, 6.43, 18.82], [-2.25, 4.93, 36.24], [-5.01, 4.11, 36.23], [-3.1, 2.71, 34.54], [-5.98, 1.81, 33.39], [-3.62, 4.52, 32.32], [-6.51, 3.62, 31.17], [-4.59, 2.2, 29.5], [-1.6, 3.22, 29.45], [-3.63, 4.47, 26.05], [-6.4, 3.7, 26.01], [-4.48, 2.28, 24.33], [-1.63, 3.2, 23.09], [-5.09, 4.08, 22.04], [-2.29, 5.0, 20.94], [-6.18, 1.71, 19.13], [-3.16, 2.91, 19.2], [-8.0, 3.12, 36.24], [-10.76, 2.3, 36.23], [-8.85, 0.9, 34.54], [-14.87, 10.86, 33.39], [-9.37, 2.71, 32.32], [-12.26, 1.81, 31.17], [-10.34, 0.39, 29.5], [-7.34, 1.41, 29.45], [-9.37, 2.66, 26.05], [-12.14, 1.89, 26.01], [-10.22, 0.47, 24.33], [-7.3, 1.34, 23.28], [-10.78, 2.28, 22.12], [-8.01, 2.97, 21.1], [-14.9, 10.66, 19.57], [-9.55, 1.95, 18.88], [-1.21, 1.31, 36.24], [-3.97, 0.49, 36.23], [-5.19, 9.95, 34.54], [-8.07, 9.05, 33.39], [-2.58, 0.9, 32.32], [-8.6, 10.86, 31.17], [-6.68, 9.44, 29.5], [-3.69, 10.46, 29.45], [-2.58, 0.85, 26.05], [-5.35, 0.08, 26.01], [-6.57, 9.52, 24.33], [-3.8, 10.39, 23.05], [-3.98, 0.49, 22.05], [-1.23, 1.4, 20.88], [-8.19, 8.78, 19.43], [-5.4, 10.05, 19.05], [-10.09, 10.36, 36.24], [-12.85, 9.54, 36.23], [-10.94, 8.14, 34.54], [-13.82, 7.24, 33.39], [-11.46, 9.95, 32.32], [-14.35, 9.05, 31.17], [-12.43, 7.63, 29.5], [-9.43, 8.65, 29.45], [-11.46, 9.9, 26.05], [-14.23, 9.13, 26.01], [-12.31, 7.71, 24.33], [-9.45, 8.6, 23.27], [-12.69, 9.57, 22.15], [-9.87, 10.43, 21.13], [-13.98, 7.2, 19.32], [-11.44, 9.68, 18.86], [-3.3, 8.55, 36.24], [-6.06, 7.73, 36.23], [-4.15, 6.33, 34.54], [-7.03, 5.43, 33.39], [-4.67, 8.14, 32.32], [-7.55, 7.24, 31.17], [-5.64, 5.82, 29.5], [-2.64, 6.84, 29.45], [-4.67, 8.09, 26.05], [-7.44, 7.32, 26.01], [-5.52, 5.9, 24.33], [-2.78, 6.81, 23.1], [-6.25, 7.64, 22.1], [-3.66, 8.43, 20.92], [-7.79, 5.07, 19.18], [-4.68, 6.33, 19.11]], "relaxed_positions_A": [[-7.83, 0.9, 6.96], [-9.41, 0.0, 9.16], [-9.41, 1.81, 10.34], [-7.84, 0.91, 11.64], [-9.41, -0.0, 12.96], [-9.42, 1.82, 14.3], [-7.83, 0.9, 15.6], [-9.43, 0.03, 16.71], [-9.4, 3.62, 6.96], [-10.98, 2.72, 9.16], [-10.98, 4.53, 10.34], [-9.41, 3.62, 11.64], [-10.98, 2.71, 12.96], [-10.98, 4.52, 14.3], [-9.41, 3.6, 15.59], [-10.99, 2.72, 16.74], [-10.97, 6.33, 6.96], [-12.54, 5.43, 9.16], [-12.54, 7.24, 10.34], [-10.98, 6.34, 11.64], [-12.55, 5.43, 12.97], [-12.55, 7.24, 14.29], [-10.97, 6.29, 15.57], [-12.52, 5.44, 16.84], [-12.54, 9.05, 6.96], [-14.11, 8.15, 9.16], [-14.11, 9.96, 10.34], [-12.54, 9.05, 11.64], [-14.11, 8.14, 12.96], [-14.12, 9.96, 14.3], [-12.57, 9.04, 15.56], [-14.1, 8.14, 16.75], [-4.7, 0.9, 6.96], [-6.27, 0.0, 9.16], [-6.27, 1.81, 10.34], [-4.71, 0.91, 11.64], [-6.27, 0.0, 12.96], [-6.27, 1.81, 14.32], [-4.71, 0.91, 15.59], [-9.45, 10.84, 16.79], [-6.27, 3.62, 6.96], [-7.84, 2.72, 9.16], [-7.84, 4.53, 10.34], [-6.27, 3.62, 11.64], [-7.84, 2.71, 12.96], [-7.81, 4.52, 14.3], [-6.25, 3.63, 15.63], [-7.84, 2.7, 16.77], [-7.83, 6.33, 6.96], [-9.41, 5.43, 9.16], [-9.41, 7.24, 10.34], [-7.84, 6.34, 11.64], [-9.4, 5.42, 12.96], [-9.38, 7.22, 14.29], [-7.81, 6.36, 15.6], [-9.33, 5.4, 16.73], [-9.4, 9.05, 6.96], [-10.98, 8.15, 9.16], [-10.98, 9.96, 10.34], [-9.41, 9.05, 11.64], [-10.97, 8.14, 12.96], [-10.98, 9.95, 14.29], [-9.39, 9.05, 15.57], [-10.98, 8.14, 16.67], [-1.56, 0.9, 6.96], [-3.14, 0.0, 9.16], [-3.14, 1.81, 10.34], [-1.57, 0.91, 11.64], [-3.13, 0.0, 12.96], [-3.14, 1.82, 14.3], [-1.57, 0.91, 15.6], [-6.27, 10.85, 16.69], [-3.13, 3.62, 6.96], [-4.71, 2.72, 9.16], [-4.7, 4.53, 10.34], [-3.14, 3.62, 11.64], [-4.7, 2.72, 12.97], [-4.68, 4.52, 14.34], [-3.14, 3.64, 15.65], [-4.73, 2.66, 16.78], [-4.7, 6.33, 6.96], [-6.27, 5.43, 9.16], [-6.27, 7.24, 10.34], [-4.71, 6.34, 11.64], [-6.26, 5.43, 12.97], [-6.26, 7.24, 14.32], [-4.68, 6.33, 15.64], [-6.3, 5.43, 16.8], [-6.27, 9.05, 6.96], [-7.84, 8.15, 9.16], [-7.84, 9.96, 10.34], [-6.27, 9.05, 11.64], [-7.83, 8.15, 12.96], [-7.85, 9.96, 14.3], [-6.28, 9.04, 15.61], [-7.86, 8.17, 16.73], [-10.97, 0.9, 6.96], [-0.0, 0.0, 9.16], [-12.54, 1.81, 10.34], [-10.98, 0.91, 11.64], [-12.55, 0.0, 12.96], [-12.56, 1.8, 14.3], [-11.02, 0.92, 15.6], [-3.16, 10.83, 16.75], [-12.54, 3.62, 6.96], [-1.57, 2.72, 9.16], [-1.57, 4.53, 10.34], [-12.54, 3.62, 11.64], [-1.58, 2.72, 12.97], [-1.57, 4.54, 14.32], [-12.54, 3.65, 15.59], [-1.57, 2.73, 16.78], [-14.1, 6.33, 6.96], [-3.14, 5.43, 9.16], [-3.14, 7.24, 10.34], [-14.11, 6.34, 11.64], [-3.14, 5.43, 12.97], [-3.12, 7.25, 14.34], [-14.1, 6.34, 15.65], [-3.11, 5.44, 16.87], [-3.13, 9.05, 6.96], [-4.71, 8.15, 9.16], [-4.7, 9.96, 10.34], [-3.14, 9.05, 11.64], [-4.7, 8.14, 12.96], [-4.71, 9.94, 14.29], [-3.13, 9.05, 15.63], [-4.7, 8.16, 16.81], [-9.05, 6.69, 36.27], [-11.81, 5.87, 36.26], [-9.9, 4.47, 34.57], [-12.79, 3.57, 33.42], [-10.43, 6.28, 32.35], [-13.31, 5.38, 31.2], [-11.39, 3.96, 29.52], [-8.4, 4.98, 29.48], [-10.43, 6.23, 26.08], [-13.2, 5.46, 26.03], [-11.28, 4.04, 24.36], [-8.44, 4.83, 23.27], [-11.87, 5.81, 22.14], [-9.16, 6.66, 21.27], [-12.64, 3.53, 19.19], [-10.79, 6.42, 18.84], [-2.26, 4.88, 36.27], [-5.02, 4.06, 36.26], [-3.11, 2.66, 34.57], [-5.99, 1.76, 33.42], [-3.63, 4.47, 32.35], [-6.52, 3.57, 31.2], [-4.6, 2.15, 29.52], [-1.6, 3.17, 29.48], [-3.64, 4.42, 26.08], [-6.41, 3.65, 26.03], [-4.48, 2.23, 24.36], [-1.66, 3.17, 23.14], [-5.12, 4.02, 22.07], [-2.34, 4.94, 20.96], [-6.17, 1.67, 19.18], [-3.15, 2.85, 19.15], [-8.01, 3.07, 36.27], [-10.77, 2.25, 36.26], [-8.86, 0.85, 34.57], [-14.88, 10.81, 33.42], [-9.38, 2.66, 32.35], [-12.27, 1.76, 31.2], [-10.35, 0.34, 29.52], [-7.35, 1.36, 29.48], [-9.38, 2.61, 26.08], [-12.15, 1.84, 26.03], [-10.23, 0.42, 24.36], [-7.31, 1.27, 23.32], [-10.8, 2.25, 22.16], [-8.01, 2.92, 21.16], [-14.96, 10.68, 19.57], [-9.57, 1.94, 18.92], [-1.22, 1.26, 36.27], [-3.97, 0.44, 36.26], [-5.2, 9.9, 34.57], [-8.08, 9.0, 33.42], [-2.59, 0.85, 32.35], [-8.61, 10.81, 31.2], [-6.69, 9.4, 29.52], [-3.7, 10.41, 29.48], [-2.59, 0.8, 26.08], [-5.36, 0.03, 26.03], [-6.58, 9.47, 24.36], [-3.79, 10.35, 23.11], [-4.0, 0.43, 22.12], [-1.25, 1.33, 20.98], [-8.15, 8.72, 19.54], [-5.42, 10.02, 19.17], [-10.1, 10.31, 36.27], [-12.86, 9.49, 36.26], [-10.95, 8.09, 34.57], [-13.83, 7.19, 33.42], [-11.47, 9.9, 32.35], [-14.36, 9.0, 31.2], [-12.44, 7.59, 29.52], [-9.44, 8.6, 29.48], [-11.47, 9.85, 26.08], [-14.24, 9.08, 26.03], [-12.32, 7.66, 24.36], [-9.47, 8.54, 23.32], [-12.73, 9.51, 22.13], [-9.83, 10.39, 21.17], [-13.99, 7.14, 19.42], [-11.36, 9.71, 18.87], [-3.31, 8.5, 36.27], [-6.07, 7.68, 36.26], [-4.16, 6.28, 34.57], [-7.04, 5.38, 33.42], [-4.68, 8.09, 32.35], [-7.56, 7.19, 31.2], [-5.65, 5.78, 29.52], [-2.65, 6.79, 29.48], [-4.68, 8.04, 26.08], [-7.45, 7.27, 26.03], [-5.53, 5.85, 24.36], [-2.8, 6.76, 23.13], [-6.22, 7.59, 22.15], [-3.63, 8.42, 20.93], [-7.8, 5.01, 19.27], [-4.7, 6.32, 19.06]], "largest_force_eV_per_A": 0.056}, "notes_on_the_results": {"warnings": ["The joined cell has rearranged, moving an atom of Te in HfTe₃ by 2.2 Å, and another search could end elsewhere."]}, "run_times": ["structure search with the learned potential PET-MAD and D3 (224 atoms): 527 s on 16 vCPUs (AMD EPYC).", "r²SCAN+rVV10 relaxation of a slab in our DFT code, 5 runs (96 to 224 atoms): 125 to 1,545 s each on 16 vCPUs (Intel Xeon).", "r²SCAN+rVV10 single point of a slab in our DFT code, 2 runs (224 atoms): 651 to 819 s each on 60 vCPUs (Intel Xeon).", "r²SCAN+rVV10 single point of a slab in our DFT code, 3 runs (96 to 128 atoms): 132 to 546 s each on 16 vCPUs (Intel Xeon)."]}